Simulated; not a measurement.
{"formula": "Pb4ZrTi3O12", "space_group": "I4mm", "property": "lattice thermal conductivity", "of": {"temperature_K": 300}, "method": {"name": "the phonons' Boltzmann equation with three-phonon, four-phonon and isotope scattering, and wave-like tunnelling between branches, on forces from r²SCAN", "program": "The DFT code, phono3py 4.13 and FourPhonon 1.3, with our own scripts for the force constants", "known_error": "In our test of r²SCAN near 300 K on 7 crystals with such strongly damped phonons, it was typically a factor of 1.4 from the measured value, and mostly too low."}, "notes": ["The conductivity is the ordered model's. Scattering by disorder is left out, so the disordered alloy's may be several times lower, above all where it mixes unlike masses.", "The conductivity is a mean over directions, for the perfect lattice as it is at 0 K, whether or not that survives to this temperature.", "The force constants were fitted to the forces in 70 randomly displaced supercells, with Born charges found by perturbation theory with r²SCAN.", "The strongest bonds set the cubic forces' share, which says little of a loosely held atom.", "The carriers' medians are weighted by the heat that each mode carries, and that of the free path needn't be the product of the other two. These medians follow whichever modes still carry the heat, so more scattering can raise them.", "Branches are counted from the lowest at each wavevector.", "The phonons' mesh has 250 wavevectors, and a listed mode's share of the heat is that of all its equivalent wavevectors together. The modes nearest Γ also stand for the longer waves that the mesh misses, so their shares, and those of the lowest frequencies, depend on the mesh. The four-phonon rates are sampled at random, so the lifetime and share of a mode that is scattered mostly that way can be far off.", "Tunnelling between branches is in the conductivity, and is left out of the shares of the heat and of the medians. Tunnelling isn't calculated again for any figure in grains, with one isotope or without four-phonon scattering.", "The grains' walls are taken to scatter every phonon.", "This cell is nearly made up of copies of a smaller one, whose branches it folds together, so tunnelling's share isn't settled. In our test, on structures that a learned potential relaxed and with its forces, practically pure MgO, Si and AlN in cells of 16 to 64 atoms got 11 to 25% less conductivity than in their own cells, and up to 22% of it counted as tunnelling, against under 1%.", "Wavevectors q are in the reciprocal axes of the conventional cell.", "The vibrations are calculated without spin–orbit coupling, which can shift them with such heavy atoms.", "The remaining notes are on the crystal's structure and ground state.", "The gap in r²SCAN is typically 20 to 30% too narrow, by our tests."], "caution": "Some of these results are doubtful; see the notes after them.", "values": {"conductivity_W_per_m_K": 2.1, "conductivity_by_axis_W_per_m_K": {"a": 2.4, "b": 2.4, "c": 1.5}, "isotopically_pure_conductivity_W_per_m_K": 2.1, "conductivity_in_100_nm_grains_W_per_m_K": 1.9, "lattice_thermal_diffusivity_mm2_per_s": 0.83, "isochoric_heat_capacity_MJ_per_m3_K": 2.52, "heat_carriers": {"median_free_path_nm": 6.8, "median_speed_km_per_s": 2.4, "median_lifetime_ps": 4.4, "percent_of_heat_capacity_that_carries_half_the_heat": 1.2}, "frequency_below_which_heat_is_carried_cm-1": {"50%": 50, "90%": 353}, "percent_of_heat_by_frequency_cm-1": {"0 to 50": 50, "50 to 100": 15, "100 to 150": 6, "150 to 200": 8, "200 to 250": 5, "250 to 300": 2, "300 to 350": 3, "350 to 400": 3, "400 to 450": 3, "over 450": 5}, "percent_of_heat_by_branch": {"1": 24, "2": 18, "3": 8, "4": 5, "5": 1, "6": 1, "7 to 60": 43}, "modes_that_carry_the_most_heat": [{"branch": 1, "at": "q = (1/5, 0, 0)", "equivalent_wavevectors": 4, "frequency_cm-1": 24, "speed_km_per_s": 2.8, "lifetime_ps": 24, "percent_of_heat": 6.7}, {"branch": 1, "at": "q = (1/5, 1/5, 1/5)", "equivalent_wavevectors": 8, "frequency_cm-1": 29, "speed_km_per_s": 2.9, "lifetime_ps": 11, "percent_of_heat": 4.8}, {"branch": 2, "at": "q = (1/5, 1/5, 0)", "equivalent_wavevectors": 4, "frequency_cm-1": 34, "speed_km_per_s": 2.6, "lifetime_ps": 21, "percent_of_heat": 4.4}, {"branch": 3, "at": "q = (0, 0, 1/5)", "equivalent_wavevectors": 2, "frequency_cm-1": 32, "speed_km_per_s": 4.0, "lifetime_ps": 18, "percent_of_heat": 4.4}, {"branch": 1, "at": "q = (1/5, 0, 1/5)", "equivalent_wavevectors": 8, "frequency_cm-1": 18, "speed_km_per_s": 2.8, "lifetime_ps": 9.4, "percent_of_heat": 4.1}, {"branch": 4, "at": "q = (1/5, 0, 1/5)", "equivalent_wavevectors": 8, "frequency_cm-1": 52, "speed_km_per_s": 3.3, "lifetime_ps": 5.9, "percent_of_heat": 3.7}, {"branch": 3, "at": "q = (1/5, 0, 0)", "equivalent_wavevectors": 4, "frequency_cm-1": 43, "speed_km_per_s": 4.0, "lifetime_ps": 6.2, "percent_of_heat": 3.5}, {"branch": 2, "at": "q = (1/5, 0, 0)", "equivalent_wavevectors": 4, "frequency_cm-1": 26, "speed_km_per_s": 2.4, "lifetime_ps": 14, "percent_of_heat": 2.8}], "heat_capacity_weighted_anharmonic_linewidth_percent_of_frequency": 5.6, "cubic_forces_at_classical_thermal_displacements_percent_of_harmonic": 14, "four_phonon_percent_of_heat_carrying_phonons_scattering": 25, "tunnelling_percent_of_conductivity": null}, "structure": {"cell": {"a": 7.869, "c": 8.669}, "sites": [["Pb", "8c", 0.241, 0.241, 0], ["Zr", "2a", 0, 0, 0.2853], ["Ti", "2a", 0, 0, 0.7703], ["Ti", "4b", 0, 0.5, 0.2744], ["O", "2a", 0, 0, 0.0594], ["O", "2a", 0, 0, 0.5675], ["O", "4b", 0, 0.5, 0.0734], ["O", "8d", 0.2482, 0, 0.8185], ["O", "8d", 0.2601, 0, 0.3261]], "relaxed_in": "r²SCAN", "starting_structure": "an ordered model of a disordered alloy, made by putting other elements into a structure from the Materials Project or the Crystallography Open Database and relaxing it with the learned potential PET-OMat"}, "ground_state": {"method": "r²SCAN", "program": "dft", "energy_above_hull_meV_per_atom": 17, "magnetic_order": "none"}, "notes_on_the_results": {"notes": ["The conductivity would be 28% higher without four-phonon scattering, and unchanged in the relaxation-time approximation.", "Our own correction for the longest sound waves, which phono3py's mesh samples poorly, gives 9% of the conductivity.", "At 300 K its phonons are strongly damped. Heat then also shifts their frequencies, which is left out, and can change the value by a third or more.", "A separate calculation of its harmonic spectrum, by frozen waves, found no imaginary mode at its own wavevectors."]}, "run_times": {"this_property": ["Drawing of randomly displaced supercells: 2 s on 4 vCPUs (AMD EPYC).", "r²SCAN single point, 52 runs: from 6 s (100 atoms, 2 k-points) to 31 s (100 atoms, 9 k-points) on 16 vCPUs, summing to 11 min.", "r²SCAN single point, 22 runs: from 19 s to 29 s (both of those: 60 atoms, 4 k-points) on 4 vCPUs (AMD EPYC), summing to 8.9 min.", "r²SCAN DFPT permittivity and Born charges with their ground state (20 atoms, 75 k-points, 75-point k-mesh for the density and further k-points of its own for the field's response): 24 s on 16 vCPUs (AMD EPYC).", "phono3py and FourPhonon, phonon Boltzmann transport with three-phonon scattering and randomly sampled four-phonon processes, after a fit of force constants to given forces (20 atoms, 250 three-phonon q-points): 2.4 min on 16 vCPUs (Intel Xeon).", "Together these used 4.2 vCPU-hours."]}}